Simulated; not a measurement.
{"formula": "LaSc2Al", "space_group": "P4/mmm", "property": "plasma frequency and Fermi velocity", "method": {"name": "r²SCAN", "program": "The DFT code and BoltzTraP2 26.3.1", "known_error": "In our tests on 28 metals, its plasma frequencies missed the measured ones by 13% in the median and were mostly too high, most of all in the magnets Fe and FeSn, at 1.7 and 2.6 times the measured."}, "notes": ["BoltzTraP2 interpolated the bands from 1210 irreducible k-points. The sums over the Fermi surface are at 300 K, without spin–orbit coupling, averaged over magnetic domains. The plasma frequency is Drude's, unscreened. All electrons are taken to have one mean free path λ, which isn't calculated. Correlations that make electrons heavier are left out.", "These are the figures of the magnetic order that is given, and can change much with that order."], "caution": "The crystal's structure or ground state is in some doubt; see the notes after the results.", "values": {"plasma_frequency_eV": 3.18, "rms_fermi_velocity_1e5_m_per_s": 3.67, "resistivity_times_mean_free_path_1e-16_ohm_m2": 19.3, "lowest_plasma_frequency_eV": 2.8, "highest_plasma_frequency_eV": 3.36, "resistivity_times_mean_free_path_along_best_axis_1e-16_ohm_m2": 17.8, "resistivity_times_mean_free_path_along_worst_axis_1e-16_ohm_m2": 23.2}, "structure": {"cell": {"a": 3.382, "c": 8.727}, "sites": [["La", "1a", 0, 0, 0], ["Sc", "2h", 0.5, 0.5, 0.3013], ["Al", "1b", 0, 0, 0.5]], "relaxed_in": "r²SCAN", "starting_structure": "a calculated one from the Alexandria database"}, "ground_state": {"method": "r²SCAN", "program": "dft", "energy_above_hull_meV_per_atom": 81, "magnetic_order": "antiferromagnetic"}, "notes_on_the_results": {"notes": ["The plasma frequency is 3.36 eV in the ab plane and 2.80 along c, with a root mean square of 3.18. On their own k-mesh, these sums have 0.72 states per eV and atom at the Fermi level.", "The resistivity times λ is 17.8 × 10⁻¹⁶ Ω m² in the ab plane and 23.2 along c, with a harmonic mean of 19.3.", "The remaining notes are on the crystal's structure and ground state.", "Only some starts reach its moments, and DFT often gives such a metal moments that the real one lacks, so this one's may not be real."]}, "run_times": {"this_property": ["r²SCAN single point with band energies, 8 runs (8 atoms, 1,176 k-points, spin-polarised): from 43 s (bands at 605 k-points) to 2.3 min (bands at 320 k-points) on 16 vCPUs, summing to 8.3 min.", "BoltzTraP2, band interpolation and Boltzmann transport, 4 runs (8 atoms, 16 bands): from 3 s (75 irreducible k-points) to 12 s (1,210 irreducible k-points) on 4 vCPUs (AMD EPYC), summing to 26 s.", "Together these used 2.2 vCPU-hours."]}}